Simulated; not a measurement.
{"formula": "CaGaP", "space_group": "Pnma", "property": "phonon spectrum", "method": {"name": "harmonic phonons by finite displacements in r²SCAN", "program": "Our DFT code for the forces and phonopy 4.13 for the interpolation, with our own scripts for the force constants and sums", "known_error": "In our tests of r²SCAN, 11 of 136 crystals with a measured structure had an imaginary mode, and in 7 crystals whose lowest mode was at 20i to 73i cm⁻¹, VASP's lay within 9 cm⁻¹ of it."}, "notes": ["The force constants are from frozen waves at 8 distinct wavevectors, on a superlattice that is at least 8 Å across. The softest waves were calculated again with more k-points.", "The electrons are smeared by 0.15 eV, which weakens any anomaly that comes from the Fermi surface.", "The zone's boundary is listed only where a wave doubles the cell.", "In a metal an imaginary mode can depend on the functional: in our test on a compound without moments, one of about 70i cm⁻¹ in r²SCAN was a real 75 in PBEsol.", "The k-points can move a metal's low modes far: in our tests a denser mesh raised one by half in one metal, and made a large imaginary one real in another.", "The dispersion's lines are in the reciprocal axes of the conventional cell, and run from Γ up to the wave that doubles the primitive cell. A point with * is interpolated, which is least sure for the lowest branches, and can make a real mode imaginary. On a superlattice under 10 Å across, a low mode with * can be off by half or more, as one was in our test of HfVGe.", "A negative frequency is an imaginary one.", "Wavevectors q are in the reciprocal axes of the conventional cell."], "caution": "Some of these results are doubtful; see the notes after them.", "structure": {"cell": {"a": 7.019, "b": 4.401, "c": 8.442}, "sites": [["Ca", "4c", 0.1274, 0.25, 0.1648], ["Ga", "4c", 0.4892, 0.25, 0.9257], ["P", "4c", 0.1574, 0.25, 0.8235]], "relaxed_in": "r²SCAN", "starting_structure": "a calculated one from the Alexandria database"}, "values": {"has_imaginary_modes": true, "most_imaginary_frequency_cm-1": -35, "most_imaginary_at": "Γ", "highest_frequency_cm-1": 349, "optical_frequencies_at_gamma_cm-1": [-35, 58, 84, 102, 105, 122, 128, 131, 137, 157, 158, 161, 163, 163, 164, 168, 179, 183, 195, 204, 209, 211, 221, 228, 238, 240, 242, 270, 283, 317, 327, 330, 341], "frequencies_at_zone_boundary_cm-1": {"q = (1/2, 0, 0)": [47, 47, 69, 69, 98, 98, 99, 99, 110, 110, 123, 123, 136, 136, 155, 155, 170, 170, 180, 180, 200, 200, 204, 204, 210, 210, 238, 238, 260, 260, 269, 269, 323, 323, 342, 342], "q = (1/2, 0, 1/2)": [49, 49, 73, 73, 102, 102, 104, 104, 106, 106, 131, 131, 135, 135, 147, 147, 165, 165, 178, 178, 198, 198, 206, 206, 210, 210, 239, 239, 255, 255, 273, 273, 321, 321, 345, 345], "q = (0, 0, 1/2)": [49, 49, 62, 62, 64, 64, 102, 102, 125, 125, 131, 131, 143, 143, 161, 161, 162, 162, 165, 165, 203, 203, 210, 210, 213, 213, 235, 235, 239, 239, 287, 287, 324, 324, 345, 345], "q = (0, 1/2, 1/2)": [76, 76, 97, 97, 112, 112, 122, 122, 134, 134, 144, 144, 148, 148, 153, 153, 179, 179, 189, 189, 195, 195, 217, 217, 223, 223, 229, 229, 239, 239, 276, 276, 317, 317, 334, 334], "q = (1/2, 1/2, 1/2)": [94, 94, 94, 94, 106, 106, 106, 106, 142, 142, 142, 142, 154, 154, 154, 154, 190, 190, 190, 190, 200, 200, 200, 200, 218, 218, 218, 218, 254, 254, 254, 254, 330, 330, 330, 330], "q = (1/2, 1/2, 0)": [94, 94, 94, 94, 115, 115, 115, 115, 138, 138, 138, 138, 146, 146, 146, 146, 187, 187, 187, 187, 206, 206, 206, 206, 223, 223, 223, 223, 252, 252, 252, 252, 325, 325, 325, 325], "q = (0, 1/2, 0)": [97, 97, 105, 105, 116, 116, 120, 120, 135, 135, 138, 138, 143, 143, 159, 159, 163, 163, 194, 194, 205, 205, 209, 209, 221, 221, 226, 226, 236, 236, 274, 274, 318, 318, 334, 334]}, "dispersion_cm-1": {"(ζ, 0, 0)": {"ζ = 0": [-35, 0, 0, 0, 58, 84, 102, 105, 122, 128, 131, 137, 157, 158, 161, 163, 163, 164, 168, 179, 183, 195, 204, 209, 211, 221, 228, 238, 240, 242, 270, 283, 317, 327, 330, 341], "ζ = 1/4*": [20, 38, 48, 57, 61, 91, 91, 110, 114, 125, 134, 135, 136, 140, 152, 163, 166, 180, 181, 186, 187, 187, 206, 207, 211, 215, 237, 239, 241, 252, 271, 280, 321, 324, 329, 347], "ζ = 1/2": [47, 47, 69, 69, 98, 98, 99, 99, 110, 110, 123, 123, 136, 136, 155, 155, 170, 170, 180, 180, 200, 200, 204, 204, 210, 210, 238, 238, 260, 260, 269, 269, 323, 323, 342, 342]}, "(0, ζ, 0)": {"ζ = 0": [-35, 0, 0, 0, 58, 84, 102, 105, 122, 128, 131, 137, 157, 158, 161, 163, 163, 164, 168, 179, 183, 195, 204, 209, 211, 221, 228, 238, 240, 242, 270, 283, 317, 327, 330, 341], "ζ = 1/4*": [58, 63, 83, 87, 110, 112, 115, 120, 122, 131, 132, 133, 148, 148, 153, 158, 164, 169, 171, 189, 192, 197, 204, 215, 216, 226, 230, 232, 234, 236, 272, 279, 316, 326, 329, 339], "ζ = 1/2": [97, 97, 105, 105, 116, 116, 120, 120, 135, 135, 138, 138, 143, 143, 159, 159, 163, 163, 194, 194, 205, 205, 209, 209, 221, 221, 226, 226, 236, 236, 274, 274, 318, 318, 334, 334]}, "(0, 0, ζ)": {"ζ = 0": [-35, 0, 0, 0, 58, 84, 102, 105, 122, 128, 131, 137, 157, 158, 161, 163, 163, 164, 168, 179, 183, 195, 204, 209, 211, 221, 228, 238, 240, 242, 270, 283, 317, 327, 330, 341], "ζ = 1/4*": [18, 33, 33, 54, 58, 80, 90, 114, 125, 127, 132, 137, 141, 157, 158, 159, 162, 163, 167, 170, 198, 199, 206, 211, 212, 218, 230, 238, 238, 241, 279, 286, 319, 326, 335, 346], "ζ = 1/2": [49, 49, 62, 62, 64, 64, 102, 102, 125, 125, 131, 131, 143, 143, 161, 161, 162, 162, 165, 165, 203, 203, 210, 210, 213, 213, 235, 235, 239, 239, 287, 287, 324, 324, 345, 345]}}, "density_of_states": {"bin_width_cm-1": 20, "percent_of_modes": [0, 1, 2, 4, 7, 8, 11, 12, 6, 8, 11, 9, 4, 4, 1, 1, 8, 2], "percent_imaginary": "<0.1"}, "mean_frequency_cm-1": null, "zero_point_energy_meV_per_atom": null, "vibrational_entropy_J_per_K_mol_atoms": null, "isochoric_heat_capacity_J_per_K_mol_atoms": null}, "ground_state": {"method": "r²SCAN", "program": "our DFT code", "energy_above_hull_meV_per_atom": 12, "magnetic_order": "none"}, "notes_on_the_results": {"notes": ["There are imaginary modes at 1 of the 8 wavevectors that were calculated. The lowest calculated mode is 35i cm⁻¹ at Γ. It has 48% of its kinetic energy on Ga, 39% on P and 13% on Ca, and moves the atoms mostly along b. P moves furthest. So the crystal, as calculated, would distort at 0 K, unless zero-point motion prevents it. Heat can make such a structure stable, which harmonic phonons can't show.", "The sums over the modes don't count as values, since they need every mode to be real. With every imaginary mode taken as a real one of the same size, the sums over the zone give a mean frequency of 184 cm⁻¹, a zero-point energy of 34.1 meV per atom, and at 298 K an entropy of 31.3 and a heat capacity of 23.2 J/(K·mol of atoms). The lowest gap in the spectrum runs from 287 to 316 cm⁻¹.", "It's calculated as a metal, without LO–TO splitting, so if the real crystal has a gap, the top of each band of modes may be too low."]}, "run_times": {"this_property": ["Our DFT code, r²SCAN single point (12 atoms, 256 k-points): 31 s on 4 vCPUs (AMD EPYC).", "Our DFT code, r²SCAN single point, 63 runs: from 16 s (12 atoms, 256 k-points) to 54 s (24 atoms, 128 k-points) on 16 vCPUs (AMD EPYC), summing to 41 min.", "phonopy, phonon spectrum and thermal properties from given force constants (12 atoms): 2 s on 4 vCPUs (Intel Xeon).", "phonopy, phonon density of states from given force constants (12 atoms): 1 s on 4 vCPUs (Intel Xeon).", "phonopy, phonon dispersion from given force constants (12 atoms): 1 s on 4 vCPUs (Intel Xeon).", "Together these used 11 vCPU-hours."]}}